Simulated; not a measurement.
{"formula": "Ca2Fe2Si2C", "space_group": "C2/m", "property": "magnetocrystalline anisotropy and orbital moments", "method": {"name": "r²SCAN with spin–orbit coupling, in the projected form, by second variation, summed by tetrahedra", "program": "dft", "known_error": "On 20 ferromagnetic metals in our tests, given their measured structures and orders, it had the measured easy direction for 16 and the anisotropy constant within a factor of two for 10, but another order can reverse its sign. r²SCAN has no unique form for spins that can tilt. On 60 random magnets with small cells, in the DFT code but with smearing, older PAW data and coarser k-meshes, the spin–orbit part in its multicollinear form, which we trust less, differed from the projected form's by a median of 21%, and had the other sign for 6. In the projected form, second variation came within 10% of self-consistent runs for 56 of the 58 of those that had both."}, "notes": ["The anisotropy is for 0 K, and includes the dipolar energy. We haven't tested the orbital moments against measurements.", "The remaining notes are on the crystal's structure and ground state.", "r²SCAN puts the magnetic metals Cr, Fe and Co too low in energy beside many of their compounds, so one that has been made can seem unstable, most of all where that element is among its competing phases.", "r²SCAN can give a metal moments that are too large, or that the real one lacks, and can choose the wrong order."], "values": {"anisotropy_constant_MJ_per_m3": 0.12, "anisotropy_energy_meV_per_magnetic_atom": 0.043, "easy_axis": "[401]", "hard_axis": "b", "direction_is_clear_of_the_k_point_error": true, "orbital_moments_μB": {"spins along [401]": {"Fe": 0.04}, "spins along [0.36 0 1]": {"Fe": 0.022}}}, "structure": {"cell": {"a": 10.678, "b": 3.975, "c": 6.981, "beta": 130.8}, "sites": [["Ca", "4i", 0.4351, 0, 0.7029], ["Fe", "4i", 0.1976, 0, 0.0886], ["Si", "4i", 0.1631, 0, 0.7273], ["C", "2a", 0, 0, 0]], "relaxed_in": "r²SCAN", "starting_structure": "a calculated one, made by putting other elements into a structure from the Materials Project or the Crystallography Open Database and relaxing it with the learned potential PET-OMat"}, "ground_state": {"method": "r²SCAN", "program": "dft", "energy_above_hull_meV_per_atom": 65, "magnetic_order": "antiferromagnetic"}, "notes_on_the_results": {"notes": ["In the calculated order, spins are opposed in all of the Fe–Fe pairs at 2.92 Å and in all at 3.54 Å. The real crystal's pattern can be another.", "Spin–orbit coupling is added to the collinear state by second variation. In r²SCAN the spin moments within atomic spheres are Fe ±1.17 μB.", "The easiest direction is [401]. Spins along [0.36 0 1] cost 0.043 meV per magnetic atom more, and along b, the hardest, 0.082. The barrier between the first two is K = 0.124 MJ/m³, to within about 0.047 from the k-points and how they are summed.", "In meV per magnetic atom, the energy along [0.36 0 1] less that along [401] is made of +0.049 from spin–orbit coupling in second variation with smearing, −0.002 from removing the smearing and −0.004 from the dipolar fields between the atoms (without a sample's shape). Half the change in each element's spin–orbit energy is Ca +0.003, Fe +0.043, Si +0.005, C −0.001. That splits what two elements cause together equally between them, and would add up to the first part if second order were exact.", "Orbital moments are means over a site's atoms, projected on orthogonalised (Löwdin) atomic orbitals, in second variation, and positive where parallel to the atom's spin.", "The dipolar part is summed over the spin density of the run without spin–orbit coupling. It leaves out each atom's field on itself, taking an atom to be all the points that lie nearest to it. With touching spheres as the atoms, it would be −0.005 meV per magnetic atom, in place of −0.004.", "In its projected form, r²SCAN sees the spin density only along the direction that is being tested, so a tilt of the spins away from that direction has no exchange field.", "The finest k-mesh has 9,720 points. The directions' energies are summed on it by tetrahedra, which have no smearing but converge more slowly with the k-mesh. The density, the spin and orbital moments and the elements' shares have a Gaussian smearing of 0.1 eV. The PAW data and the cutoff, of 561 eV, are the defaults of the DFT code."]}, "run_times": {"this_property": ["r²SCAN single point (7 atoms, 360 k-points, spin-polarised): 47 s on 4 vCPUs (Intel Xeon).", "NumPy and SciPy, dipolar sum over the spin density: 3 s on 4 vCPUs (Intel Xeon).", "r²SCAN single point with force-theorem magnetic anisotropy, continued from the converged state, 2 runs (7 atoms, 360 k-points, spin-polarised): 6.7 min (2,880-point k-mesh for the non-self-consistent bands) and 17 min (9,720-point k-mesh for the non-self-consistent bands) on 4 vCPUs (Intel Xeon).", "Together these used 96 vCPU-minutes."]}}